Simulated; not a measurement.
{"formula": "LaBiCu2O2Se2", "space_group": "P4mm", "property": "point defect", "of": {"defect": "O vacancy"}, "method": {"name": "r²SCAN supercell at one k-point, searched from several starting structures in PBEsol, corrected for its size, and set against HSE06's band edges", "program": "VASP 6.6.1, with our DFT code for the band edges and the permittivity, and pydefect 0.10.1 for the correction", "known_error": "Seven anion vacancies' levels were 0.6 eV from measured ones on average; formation energies were 0.5 eV off for Schottky and Frenkel pairs, nearly all in halides, and a like calculation of neutral oxygen vacancies was 0.8 eV off."}, "notes": ["O₂ is taken as no richer than at 1000 K and 1 bar, and all else is at 0 K.", "The remaining notes are on the crystal's structure and ground state.", "r²SCAN binds monovalent Cu in oxides too weakly against divalent Cu and the metal, by about 0.1 eV for each Cu atom in our test against measurement. So it makes Cu₂O unstable against CuO and Cu, though the real one is stable.", "The ground state's two gaps alone don't show whether spin–orbit coupling has inverted the bands.", "r²SCAN puts Cu's and Ag's filled d levels too high, so such a compound's gap is typically 0.6 to 1.1 eV too narrow, and can close.", "With spin–orbit coupling a gap in r²SCAN is usually too narrow, unless the bands are inverted, so it needn't be nearer the real one than the gap without."], "caution": "Some of these results are doubtful; see the notes after them.", "structure": {"cell": {"a": 3.994, "c": 8.902}, "sites": [["La", "1a", 0, 0, 0], ["Bi", "1b", 0.5, 0.5, 0.2795], ["Cu", "2c", 0.5, 0, 0.6483], ["O", "2c", 0.5, 0, 0.1498], ["Se", "1a", 0, 0, 0.4843], ["Se", "1b", 0.5, 0.5, 0.8223]], "relaxed_in": "r²SCAN", "starting_structure": "a calculated one from the Open Quantum Materials Database"}, "values": {"host_band_gap_eV": 1.01, "stable_charges": [2, 0], "further_charges_may_be_stable": true, "transition_levels": [{"charges": "+2/0", "above_valence_band_eV": 0.63, "below_conduction_band_eV": 0.38}], "formation_energy_with_fermi_level_at_valence_band_top_eV": {"+2": 0.89, "0": 2.15}, "formation_energy_with_fermi_level_in_mid_gap_eV": 1.9, "growth_for_these_energies": {"favours_the_defect": "most", "chemical_potentials_from_elements_at_0_K_eV": {"O": -2.09}, "in_equilibrium_with": ["the phases into which the crystal would decompose, in its place", "elemental Cu", "solid BiCuOSe from the Materials Project", "solid Bi₂Se₃ from the Materials Project", "solid Bi₂O₂Se from the Materials Project"]}, "opposite_growth": {"chemical_potentials_from_elements_at_0_K_eV": {"O": -1.8}, "in_equilibrium_with": ["the phases into which the crystal would decompose, in its place", "solid BiCuOSe from the Materials Project", "solid LaCuOSe from the Materials Project", "solid Bi₂O₂Se from the Materials Project", "solid Cu₃Se₂ from the Materials Project", "solid La₃Bi₅O₁₂ (structure by analogy)"], "adds_to_formation_energy_eV": 0.29}}, "ground_state": {"method": "r²SCAN", "program": "our DFT code", "energy_above_hull_meV_per_atom": 8, "magnetic_order": "none"}, "notes_on_the_results": {"notes": ["Charges from +2 to 0 were calculated, in a supercell of 64 atoms whose images lie 11.3 Å apart. There, at one mean-value k-point, away from Γ, VASP relaxed six defect structures with PBEsol, and then, with r²SCAN, the best at each charge that the defect held. A relaxation stops, often at its first step in the second functional, once it is predicted to gain under 4 meV more in the first or 8 meV in the second, and that gain is counted. One that runs out of steps may have up to 50 meV left. The size correction (after Kumagai and Oba) uses a static permittivity of 23 to 63 by axis, from our DFT code's perturbation theory with r²SCAN. That functional gives this crystal a direct gap of only 0.48 eV, so the permittivity is a rough one, from a coarse k-mesh that avoids the points of high symmetry.", "Aligned by the mean electrostatic potential, HSE06's valence-band top lies 0.57 eV below r²SCAN's, and its conduction-band bottom 0.03 eV above r²SCAN's, whose gap is 0.41 eV with the supercell's settings. These values leave out spin–orbit coupling, which narrows the ground state's gap by 0.22 eV. Unless it is said below, a deep level stays put while those edges move, so its depth changes by that edge's shift.", "The level (+2/0) is where those two charges cross, but the charge +1 may be stable between them, since not every starting structure settled in the search for a distortion that traps its electron. The charge of 0 may not be stable at all, since the state at a charge of +1 may lie lower.", "At a charge of +2, its 2 nearest Bi (at first 2.31 Å away) move about 0.4 Å outwards, and its 2 nearest La (at first 2.40 Å away) move about 0.1 Å outwards. At a charge of 0, its 2 nearest Bi (at first 2.31 Å away) move about 0.25 Å inwards, and its 2 nearest La (at first 2.40 Å away) move about 0.1 Å outwards.", "These energies put the crystal 8 meV per atom above its competing phases of other formulas, which is within the functional's error, so it is taken as level with them, which narrows the chemical potentials' range or fixes them.", "No run was made at a negative charge, since the search stops where PBEsol shows no level of the defect's own for more electrons, so such a state isn't ruled out. Not every starting structure settled in the search for a distortion that traps an electron at a charge of +2, so a lower state at a charge of +1 may have been missed.", "These further numbers aren't settled. By r²SCAN's own states, at +2, +1 and 0, (+2/+1) lies 0.31 eV inside the conduction band. A carrier in a wide orbital is counted from its band edge there, and moves with it from r²SCAN to HSE06. The energy of so spread a hole depends on the cell. At its one k-point, the perfect crystal's highest filled level lies 0.05 eV below the valence-band top."]}, "run_times": {"this_property": ["Our DFT code, r²SCAN single point, 2 runs (8 atoms): 7 s (64 k-points) and 7 s (294 k-points) on 4 vCPUs (AMD EPYC).", "Our DFT code, HSE06 single point with band energies (8 atoms, 147 k-points, bands at 1 k-point): 56 s on 16 vCPUs (AMD EPYC).", "Our DFT code, r²SCAN single point with band energies (8 atoms, 128 k-points, bands at 4 k-points): 9 s on 4 vCPUs (AMD EPYC).", "Our DFT code, r²SCAN DFPT permittivity and Born charges with their ground state (8 atoms, 64 k-points): 4.7 min on 4 vCPUs (AMD EPYC).", "Our DFT code, r²SCAN DFPT Γ-point phonons with their ground state (8 atoms, 64 k-points): 21 min on 4 vCPUs (AMD EPYC).", "pydefect, finite-size charge corrections, 6 runs: 3 s each on 4 vCPUs (AMD EPYC), summing to 18 s.", "Its runs, timed or not, include those on the perfect crystal, and any on an element, but not those behind its hull of competing phases."]}}